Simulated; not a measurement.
{"formula": "Rb3Ho2YS6", "space_group": "C2/m", "property": "relaxed structure and formation energy", "method": {"name": "r²SCAN+rVV10", "program": "our DFT code"}, "notes": ["A learned potential took the relaxation's first steps, and DFT finished it. No distortion of lower symmetry was looked for, except any that an order of spins or orbitals brings, so the crystal may be unstable against one.", "The hull is built from a list of measured and predicted phases of these elements, in the same method. Most of those were relaxed by a learned potential and then loosely by DFT, which in a few left the potential's cell as it was.", "A label such as Rb1 counts that element's sites, in the structure's order.", "The formation energy is relative to bcc Rb, hcp Ho (taken without spin, though weak 5d moments would lower that metal by about 20 meV per atom in r²SCAN with 4f frozen), hcp Y (ferromagnetic in r²SCAN+rVV10, unlike the real metal; the moments lower that metal by about 40 meV per Y atom) and orthorhombic S₈.", "Our list of phases has no other structure of this formula, so none was compared.", "Ho is calculated as trivalent, with its 4f electrons held in the core, so their moment and levels are left out. Its PAW file is pslibrary's, regenerated with an added f projector that was set by agreement with VASP.", "Holding 4f in the core leaves false steps in formation energy from one lanthanide to the next. The energy above the hull mostly cancels these steps. A frozen 4f shell overstates the lanthanides' contraction. In our r²SCAN tests against measured cells, insulators' volumes were typically 2% too large with Pr or Nd and 1 to 2% too small with Dy to Tm, against 0.5% too large with Y, La or Lu.", "The gap in r²SCAN+rVV10 is usually too narrow, but the 4f levels that are left out, above all Pr's and Tb's, can really lie inside a wide gap, and make the real one narrower still."], "values": {"formation_energy_eV_per_atom": -2.183, "energy_above_hull_meV_per_atom": 0, "band_gap_eV": 2.62, "gap_is_direct": false, "least_direct_gap_eV": 3.01, "density_g_per_cm3": 4.5, "volume_Å3_per_atom": 26.7, "magnetic_order_without_4f_moments": "none", "dimensions_of_bonding": 3, "is_polar": false, "nearest_neighbours_Å": {"Ho–S": 2.75, "Y–S": 2.76, "Rb–S": 3.29}, "neighbours": {"Rb1": "6 S (2 at 3.29 and 4 at 3.30 Å) [RbS₆ octahedron, angles 75 to 105°]", "Rb2": "6 S (2 at 3.29 and 4 at 3.30 Å) [RbS₆ octahedron, angles 75 to 105°]", "Ho": "6 S at 2.75 Å [HoS₆ octahedron, angles 86 to 94°]", "Y": "6 S at 2.76 Å [YS₆ octahedron, angles 86 to 94°]", "S1": "2 Ho at 2.75 Å, 1 Y at 2.76 Å and 3 Rb (1 at 3.29 and 2 at 3.30 Å)", "S2": "2 Ho at 2.75 Å, 1 Y at 2.76 Å and 3 Rb (1 at 3.29 and 2 at 3.30 Å)"}, "lowest_mixture_of_other_formulas": [{"formula": "RbHoS2", "space_group": "R-3m", "share_of_atoms": 0.667, "formation_energy_eV_per_atom": -2.183, "structure_is_from": "the Materials Project"}, {"formula": "RbYS2", "space_group": "R-3m", "share_of_atoms": 0.333, "formation_energy_eV_per_atom": -2.182, "structure_is_from": "the Materials Project"}], "energy_above_that_mixture_meV_per_atom": 0}, "structure": {"cell": {"a": 6.974, "b": 12.08, "c": 7.954, "beta": 107}, "sites": [["Rb", "2a", 0, 0, 0], ["Rb", "4g", 0, 0.3336, 0], ["Ho", "4h", 0, 0.1667, 0.5], ["Y", "2d", 0, 0.5, 0.5], ["S", "4i", 0.2294, 0, 0.6932], ["S", "8j", 0.2319, 0.3325, 0.6933]], "relaxed_in": "r²SCAN+rVV10", "before_relaxation": {"source": "a calculated one from the Alexandria database", "space_group": "C2/m", "cell": {"a": 7.048, "b": 12.207, "c": 8.038, "beta": 106.99}, "sites": [["Rb", "2a", 0, 0, 0], ["Rb", "4g", 0, 0.3335, 0], ["Ho", "4h", 0, 0.1667, 0.5], ["Y", "2d", 0, 0.5, 0.5], ["S", "4i", 0.229, 0, 0.6915], ["S", "8j", 0.2312, 0.3326, 0.6915]]}}, "notes_on_the_results": {"notes": ["Through its 6 S, Ho shares edges with 3 Ho and 3 Y. Through its 6 S, Y shares edges with 6 Ho. That count leaves out Rb.", "No moments survive from a start with parallel spins.", "The band gap is indirect, from Γ to the zone-boundary point k = (0.5, 0.5, −0.5). The least direct gap lies at a point near k = (0.5, 0.39, −0.5). Here k is in the reciprocal axes of the conventional cell."], "on_the_method": {"known_error": "On compounds with a large volume per atom in our tests, it missed measured formation enthalpies by 0.06 eV per atom and volumes by 1.7% on average. Its competing phases and elements may have used any of our builds. Put on one zero, their energies agreed within 0.13 meV per atom in nine of ten, but about one magnetic run in fifty ended in another state."}}, "run_times": {"relaxation_and_ground_state": ["The learned potential PET-OMat, first guess at the structure, which DFT may not use (12 atoms): 12 s on 4 vCPUs (AMD EPYC).", "Our DFT code, r²SCAN+rVV10 single point (12 atoms, 30 k-points, spin-polarised): 23 s on 4 vCPUs (Intel Xeon).", "Our DFT code, r²SCAN+rVV10 single point (12 atoms, 120 k-points): 14 s on 16 vCPUs (Intel Xeon).", "Our DFT code, r²SCAN+rVV10 relaxation (12 atoms, 30 k-points, 4 steps): 17 s on 16 vCPUs (Intel Xeon).", "Our DFT code, r²SCAN+rVV10 single point with band energies, 2 runs (12 atoms, 30 k-points): 7 s (bands at 34 k-points) and 8 s (bands at 76 k-points) on 16 vCPUs (Intel Xeon).", "Our DFT code, r²SCAN+rVV10 single point with band energies (12 atoms, 30 k-points, bands at 18 k-points): 19 s on 4 vCPUs (Intel Xeon).", "Together these used 16 vCPU-minutes."]}}